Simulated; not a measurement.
{"formula": "Li3P", "space_group": "P6_3/mmc", "property": "elastic stiffness", "method": {"name": "r²SCAN, from the stresses under strains of about 1% with the atoms relaxed, at 0 K", "program": "dft", "known_error": "In our tests of r²SCAN on semiconductors and insulators without moments, the bulk modulus was typically 6% from the measured one (167 crystals), and the shear modulus 4%, mostly too high (57)."}, "notes": ["The constants are the independent ones, in Voigt's notation, with x along a and y in the plane of a and b.", "The first three moduli are a polycrystal's, as Hill's means of Reuss's and Voigt's bounds, and they give the sound speeds and the Debye temperature. The hydrostatic bulk modulus is a single crystal's, in the limit of zero pressure. The minimum conductivity is Cahill's estimate of what vibrations alone would carry in the same solid fully disordered, at high temperature, and isn't the crystal's.", "An elastically stable crystal can still have unstable vibrations."], "caution": "The crystal's structure or ground state is in some doubt; see the notes after the results.", "values": {"bulk_modulus_GPa": 41.2, "shear_modulus_GPa": 36.2, "young_modulus_GPa": 84.0, "poisson_ratio": 0.16, "elastically_stable": true, "elastic_constants_GPa": {"C11": 104, "C12": 21.5, "C13": 3.5, "C33": 108, "C44": 26.0}, "density_g_per_cm3": 1.47, "hydrostatic_bulk_modulus_GPa": 41.1, "bulk_modulus_bounds_GPa": [41.1, 41.3], "shear_modulus_bounds_GPa": [34.7, 37.7], "universal_anisotropy_index": 0.43, "bulk_over_shear_modulus": 1.14, "young_moduli_along_x_y_z_GPa": [99.0, 99.0, 107], "linear_compressibilities_along_x_y_z_per_TPa": [7.75, 7.75, 8.79], "longitudinal_sound_speed_km_per_s": 7.8, "transverse_sound_speed_km_per_s": 4.96, "mean_sound_speed_km_per_s": 5.46, "debye_temperature_K": 664, "minimum_lattice_thermal_conductivity_W_per_m_K": 1.6}, "measured": ["Measured: bulk modulus 30 GPa (hexagonal Na3As-type, powder, 300 K, XRD pressure-volume data).", "Measured: density 1.43 g/cm³ (Na3As type, 298 K).", "Measured: density 1.43 g/cm³ (hexagonal)."], "structure": {"cell": {"a": 4.229, "c": 7.557}, "sites": [["Li", "2b", 0, 0, 0.25], ["Li", "4f", "1/3", "2/3", 0.5843], ["P", "2c", "1/3", "2/3", 0.25]], "relaxed_in": "r²SCAN", "starting_structure": "a measured one from the Crystallography Open Database"}, "ground_state": {"method": "r²SCAN", "program": "dft", "energy_above_hull_meV_per_atom": 0, "magnetic_order": "none"}, "notes_on_the_results": {"notes": ["The remaining notes are on the crystal's structure and ground state.", "Learned potentials relaxed some other structures of this formula and put them higher, and DFT didn't calculate them, so one may still be lower.", "At its size, the gap in r²SCAN is typically 20 to 40% too narrow, by our tests, and can be under half the real one."]}, "run_times": {"this_property": ["r²SCAN relaxation in a fixed cell for the elastic constants, 2 runs (8 atoms, 196 k-points, 3 steps): 8 to 9 s each on 4 vCPUs (AMD EPYC).", "r²SCAN relaxation in a fixed cell for the elastic constants, 2 runs (8 atoms, 196 k-points, 3 steps): 5 s each on 16 vCPUs (AMD EPYC).", "Together these used 3.8 vCPU-minutes."]}}